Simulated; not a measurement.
{"formula": "KAgCdS2", "space_group": "P2/c", "property": "band gap", "method": {"name": "HSE06, without phonons or spin–orbit coupling, but for the values that name the coupling", "program": "dft", "known_error": "In our tests on 80 compounds of Cu or Ag, HSE06 missed the measured gap by 0.35 eV on average, and was usually too narrow."}, "notes": ["Coordinates of k are in the reciprocal axes of the conventional cell."], "structure": {"cell": {"a": 7.086, "b": 5.427, "c": 6.866, "beta": 104.84}, "sites": [["K", "2e", 0, 0.2901, 0.25], ["Ag", "2b", 0.5, 0.5, 0], ["Cd", "2f", 0.5, 0.9949, 0.25], ["S", "4g", 0.2582, 0.1941, 0.9387]], "relaxed_in": "r²SCAN+rVV10", "starting_structure": "a calculated one from the Alexandria database"}, "values": {"band_gap_eV": 2.98, "gap_type": "indirect", "valence_top_at": "zone-boundary point k = (0.5, 0.5, 0)", "conduction_bottom_at": "Γ", "least_direct_gap_eV": 3.42, "least_direct_gap_at": "Γ", "band_gap_with_spin_orbit_eV": 2.97}, "measured": ["Measured on KAgCdS2 (alloy, P-3m1): band gap 1.92 eV (diffuse reflectance)."], "ground_state": {"method": "r²SCAN+rVV10", "program": "dft", "energy_above_hull_meV_per_atom": 27, "band_gap_eV": 2.35, "magnetic_order": "none"}, "notes_on_the_results": {"notes": ["The gap with spin–orbit coupling is HSE06's, less the 0.01 eV that the coupling takes from the gap in r²SCAN on this structure."]}, "run_times": {"this_property": ["HSE06 single point with band energies (10 atoms, 50 k-points, bands at 6 k-points): 40 s on 16 vCPUs (Intel Xeon).", "r²SCAN single point, 2 runs (10 atoms): 9 s (40 k-points) and 31 s (168 k-points) on 4 vCPUs (Intel Xeon).", "r²SCAN single point with band energies (10 atoms, 40 k-points, bands at 102 k-points): 9 s on 16 vCPUs (Intel Xeon).", "r²SCAN single point with band energies (10 atoms, 40 k-points, bands at 27 k-points): 20 s on 4 vCPUs (Intel Xeon).", "r²SCAN+SOC single point with band energies (10 atoms, 40 k-points, with a search for the band edges over many further k-points): 6 s on 16 vCPUs (AMD EPYC).", "Together these used 19 vCPU-minutes.", "Of these, the runs added for a study of the band edges with spin–orbit coupling (methods run: r²SCAN, r²SCAN+SOC) used 8.0 vCPU-minutes.", "A calculation may also rest on runs that weren't added for it."]}}